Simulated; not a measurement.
{"formula": "La5Rh3In2", "space_group": "I2_13", "property": "relaxed structure and formation energy", "method": {"name": "r²SCAN", "program": "dft", "known_error": "On alloys and other crystals with few anions or none in our tests, it missed measured formation enthalpies by 0.05 eV per atom and volumes by 1.5% on average. Its competing phases and elements may have used any of our builds. Put on one zero, their energies agreed within 0.13 meV per atom in nine of ten, but about one magnetic run in fifty ended in another state."}, "notes": ["A learned potential took the relaxation's first steps, and DFT finished it. No distortion of lower symmetry was looked for, except any that an order of spins or orbitals brings, so the crystal may be unstable against one.", "The hull is built from a list of measured and predicted phases of these elements, in the same method. Most of those were relaxed by a learned potential and then loosely by DFT, which in a few left the potential's cell as it was.", "In our tests the cohesive energies of 22 transition metals missed by 0.4 eV per atom on average, and a compound carries its elements' errors in proportion.", "The states at the Fermi level are averaged over about 0.1 eV.", "A label such as La1 counts that element's sites, in the structure's order.", "The formation energy is relative to double hcp La, fcc Rh and tetragonal In.", "Our list of phases has no other structure of this formula, so none was compared."], "values": {"formation_energy_eV_per_atom": -0.745, "energy_above_hull_meV_per_atom": 14, "cohesive_energy_eV_per_atom": 4.82, "band_gap_eV": 0.0, "states_at_fermi_level_per_eV_per_atom": 1.06, "unenhanced_sommerfeld_coefficient_mJ_per_K2_per_mol_of_atoms": 2.5, "density_g_per_cm3": 7.69, "volume_Å3_per_atom": 26.61, "magnetic_order": "none", "dimensions_of_bonding": 3, "is_polar": false, "nearest_neighbours_Å": {"Rh–In": 2.84, "La–Rh": 2.86}, "neighbours": {"La1": "3 Rh at 2.86 Å, 1 In at 3.42 Å and 9 La (3 at 3.67, 3 at 3.77 and 3 at 3.91 Å)", "La2": "4 Rh (2 at 2.98 and 2 at 3.41 Å, the nearest two 157° apart), 4 In (2 at 3.40 and 2 at 3.44 Å) and 4 La (2 at 3.77 and 2 at 3.91 Å)", "Rh": "2 In at 2.84 Å and 6 La (2 at 2.86, 2 at 2.98 and 2 at 3.41 Å)", "In": "3 Rh at 2.84 Å and 7 La (3 at 3.40, 1 at 3.42 and 3 at 3.44 Å)"}, "lowest_mixture_of_other_formulas": [{"formula": "La11Rh4In9", "space_group": "Cmmm", "share_of_atoms": 0.533, "formation_energy_eV_per_atom": -0.757, "structure_is_from": "Alexandria"}, {"formula": "La4Rh3", "space_group": "I-43d", "share_of_atoms": 0.311, "formation_energy_eV_per_atom": -0.736, "structure_is_from": "the Materials Project"}, {"formula": "LaRh", "space_group": "P6_3/mmc", "share_of_atoms": 0.156, "formation_energy_eV_per_atom": -0.812, "structure_is_from": "Alexandria"}], "energy_above_that_mixture_meV_per_atom": 14}, "structure": {"cell": {"a": 10.21}, "sites": [["La", "8a", 0.1023, 0.1023, 0.1023], ["La", "12b", 0.4409, 0, 0.25], ["Rh", "12b", 0.8879, 0, 0.25], ["In", "8a", 0.2957, 0.2957, 0.2957]], "relaxed_in": "r²SCAN", "before_relaxation": {"source": "a guess, made by putting other elements into another crystal's structure, and relaxing or resizing it with learned potentials", "space_group": "I2_13", "cell": {"a": 10.174}, "sites": [["La", "8a", 0.1023, 0.1023, 0.1023], ["La", "12b", 0.4418, 0, 0.25], ["Rh", "12b", 0.8906, 0, 0.25], ["In", "8a", 0.2938, 0.2938, 0.2938]]}}, "notes_on_the_results": {"notes": ["The relaxed crystal is itself among the listed phases, one built by analogy with a form of La₅Ru₃Al₂.", "No lower state came from starting with parallel or opposed spins."]}, "run_times": {"relaxation_and_ground_state": ["The learned potential PET-MAD, first guess at the structure, which DFT may not use (20 atoms): 11 s on 4 vCPUs (Intel Xeon).", "r²SCAN single point, 8 runs (20 atoms): from 18 s (4×4×4 k-mesh, light settings) to 96 s (3×3×3 k-mesh, spin-polarised) on 4 vCPUs, summing to 8.7 min.", "r²SCAN single point, 9 runs: from 18 s (20 atoms, 6×6×6 k-mesh) to 4.3 min (20 atoms, 4×4×4 k-mesh, spin-polarised, light settings) on 16 vCPUs (AMD EPYC), summing to 12 min.", "r²SCAN relaxation (20 atoms, 5×5×5 k-mesh, 6 steps): 28 s on 16 vCPUs (AMD EPYC).", "r²SCAN single point with band energies (20 atoms, 5×5×5 k-mesh, bands at 35 k-points): 39 s on 16 vCPUs (AMD EPYC).", "Together these used 4.2 vCPU-hours."]}}